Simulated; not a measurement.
{"formula": "Sc3Rh3Ge2Si", "space_group": "P-62m", "property": "band gap", "method": {"name": "HSE06, without phonons or spin–orbit coupling", "program": "dft", "known_error": "In our tests HSE06 closed several narrow gaps, of up to 0.3 eV, and an optical one of 0.75 eV. A zero can also be false where the real crystal has a lower symmetry."}, "values": {"band_gap_eV": 0.0}, "structure": {"cell": {"a": 6.683, "c": 3.74}, "sites": [["Sc", "3f", 0.4143, 0, 0], ["Rh", "3g", 0.761, 0, 0.5], ["Ge", "2d", "1/3", "2/3", 0.5], ["Si", "1a", 0, 0, 0]], "relaxed_in": "r²SCAN", "starting_structure": "a guess, made by putting other elements into another crystal's structure, and relaxing or resizing it with learned potentials"}, "ground_state": {"method": "r²SCAN", "program": "dft", "energy_above_hull_meV_per_atom": 0, "band_gap_eV": 0.0, "magnetic_order": "none"}, "run_times": {"this_property": ["HSE06 single point with band energies (9 atoms, 112 k-points, bands at 10 k-points): 2.8 min on 16 vCPUs (AMD EPYC)."]}}